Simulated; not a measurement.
{"formula": "Ca2MgSi2O7", "space_group": "P-42_1m", "property": "relaxed structure and ground state", "method": {"name": "r²SCAN+rVV10", "program": "dft", "in_general": "The crystal is relaxed with density functional theory in a plane-wave PAW code, using r²SCAN+rVV10, with spin. That is r²SCAN, a meta-GGA functional, with the nonlocal rVV10 term for dispersion forces. DFT starts from a learned potential's guess (PET-MAD or PET-OMat) where that lies near the starting structure, and from the starting structure too where the guess goes far. A few collinear magnetic orders are tried wherever a moment survives, and the relaxation keeps the starting symmetry unless such an order lowers it. All this is at 0 K, for perfectly ordered crystals, without zero-point energy, spin–orbit coupling or a Hubbard U."}, "structure": {"cell": {"a": 7.796, "c": 4.963}, "sites": [["Ca", "4e", 0.1675, 0.6675, 0.4954], ["Mg", "2a", 0, 0, 0], ["Si", "4e", 0.3589, 0.8589, 0.069], ["O", "2c", 0, 0.5, 0.8137], ["O", "4e", 0.3583, 0.8583, 0.7465], ["O", "8f", 0.0818, 0.1843, 0.7799]], "relaxed_in": "r²SCAN+rVV10", "starting_structure": "a calculated one from the Materials Project", "before_relaxation": {"space_group": "P-42_1m", "cell": {"a": 7.908, "c": 5.053}, "sites": [["Ca", "4e", 0.1699, 0.6699, 0.4973], ["Mg", "2a", 0, 0, 0], ["Si", "4e", 0.3591, 0.8591, 0.0693], ["O", "2c", 0, 0.5, 0.8135], ["O", "4e", 0.3573, 0.8573, 0.7495], ["O", "8f", 0.082, 0.1848, 0.7809]]}}, "values": {"volume_Å3_per_atom": 12.57, "density_g_per_cm3": 3.0, "formation_energy_eV_per_atom": -3.264, "cohesive_energy_eV_per_atom": 6.25, "band_gap_eV": 5.18, "least_direct_gap_eV": 5.65, "magnetic_order": "none"}, "notes_on_the_results": {"notes": ["Relaxed Ca₂MgSi₂O₇: space group P-42_1m, 24 atoms in the primitive cell, 12.57 Å³ per atom, 3.00 g/cm³", "Neighbours: Ca has 8 O at 2.39 to 2.70 Å. Mg has 4 O at 1.91 Å [MgO₄ tetrahedron]. Si has 4 O (1 at 1.60, 2 at 1.62 and 1 at 1.66 Å) [SiO₄ tetrahedron, angles 102 to 117°]. O1 has 2 Si at 1.66 Å (139° apart) and 2 Ca at 2.43 Å. O2 has 1 Si at 1.60 Å and 3 Ca (1 at 2.45 and 2 at 2.70 Å). O3 has 1 Si at 1.62 Å, 1 Mg at 1.91 Å and 2 Ca at 2.39 and 2.67 Å. The shortest Ca–Si distance is 2.99 Å, Mg–Si 3.03 Å, Si–Si 3.11 Å, Ca–Ca 3.69 Å and Ca–Mg 3.80 Å.", "Formation energy: −3.264 eV per atom, from fcc Ca (space group Fm-3m), hcp Mg (space group P6_3/mmc), Si (space group Fd-3m) and O₂ molecules.", "Magnetism: no moments survive from a start with parallel spins.", "Band gap (r²SCAN+rVV10): 5.18 eV, indirect, from Z to Γ. The least direct gap is 5.65 eV, at Γ."]}, "run_times": {"this_calculation": ["The learned potential PET-MAD, first guess at the structure, which DFT may not use (24 atoms): 12 s on 4 vCPUs (Intel Xeon).", "r²SCAN+rVV10 single point, 2 runs (24 atoms): 25 s (128 k-points) and 77 s (45 k-points, spin-polarised) on 4 vCPUs.", "r²SCAN+rVV10 relaxation (24 atoms, 45 k-points, 7 steps): 46 s on 16 vCPUs (AMD EPYC).", "r²SCAN+rVV10 single point with band energies (24 atoms, 45 k-points, bands at 43 k-points): 17 s on 16 vCPUs (AMD EPYC).", "r²SCAN+rVV10 single point with band energies (24 atoms, 45 k-points, bands at 13 k-points): 24 s on 4 vCPUs (AMD EPYC).", "Together these used 26 vCPU-minutes."]}}